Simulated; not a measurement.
{"material": "amorphous Si oxynitride with 35% N", "nominal_atomic_percent": {"N": 22.05, "O": 40.94, "Si": 37.01}, "how_its_cells_were_made": "The learned potential PET-MAD-S 1.6 cooled 6 melts of about 100 atoms (starting temperature 3900 to 4400 K) at 87 to 96 K/ps, with its pressure corrected to DFT's, to 45% of their starting temperature, and then to 300 K in a few ps. VASP, in r²SCAN+rVV10 without spin, then relaxed each glass's atoms and volume at 0 K. Springs kept the hot anions from pairing. So fast a quench leaves more disorder than a real glass has, and the composition may really crystallise or unmix.", "cell": "Number 5 of 6. One cell's values scatter about the glass's.", "atoms_in_the_cell": {"N": 22, "O": 41, "Si": 37}, "structure": {"method": "A learned potential's quench, last relaxed in r²SCAN+rVV10 by our DFT code.", "cubic_cell_side_angstrom": 10.731, "positions_angstrom": {"N": [[5.65, 8.29, 3.43], [0.85, 8.04, 4.82], [8.43, 8.03, 2.54], [10.46, 5.12, 5.09], [5.73, 6.13, 2.29], [1.89, 10.11, 3.15], [0.74, 1.84, 8.64], [2.24, 0.44, 7.3], [5.95, 3.58, 7.56], [7.16, 10.58, 3.12], [8.43, 3.49, 5.79], [2.45, 2.15, 2.2], [5.92, 2.15, 9.57], [4.29, 4.03, 1.05], [9.76, 10.63, 1.9], [10.0, 7.64, 6.61], [8.17, 3.36, 8.68], [10.43, 4.42, 10.03], [6.75, 10.27, 10.22], [0.49, 8.36, 2.13], [4.97, 0.54, 7.32], [4.77, 0.45, 3.66]], "O": [[2.36, 4.28, 4.11], [3.03, 7.54, 2.9], [5.47, 6.38, 7.11], [3.88, 8.72, 7.22], [8.64, 5.98, 8.42], [6.56, 8.02, 0.71], [3.88, 4.35, 6.27], [4.09, 6.22, 4.66], [1.75, 6.05, 0.09], [7.6, 10.0, 7.75], [7.3, 1.42, 6.62], [3.21, 0.47, 9.74], [3.39, 6.52, 8.6], [6.3, 4.73, 5.11], [10.41, 4.29, 7.5], [2.49, 8.46, 10.0], [5.47, 8.18, 9.1], [2.26, 1.67, 4.64], [6.67, 2.57, 3.65], [1.88, 6.01, 6.16], [0.18, 3.25, 3.32], [8.47, 4.42, 3.32], [7.95, 1.68, 0.64], [4.34, 9.56, 0.54], [8.83, 8.43, 9.15], [9.3, 0.12, 9.83], [6.33, 4.93, 10.34], [5.6, 1.4, 1.36], [1.49, 10.41, 0.56], [4.26, 6.64, 0.26], [10.51, 2.03, 0.46], [2.06, 3.11, 10.43], [3.48, 2.6, 8.34], [3.33, 10.03, 5.21], [10.48, 5.92, 2.6], [9.79, 6.8, 0.42], [0.25, 6.87, 8.91], [0.1, 2.24, 6.05], [6.29, 9.76, 5.59], [9.37, 9.65, 4.48], [10.59, 10.38, 6.58]], "Si": [[3.57, 10.27, 6.78], [6.52, 1.14, 0.07], [2.96, 5.21, 5.26], [1.8, 2.83, 3.55], [4.56, 7.46, 7.96], [9.56, 7.33, 8.23], [10.09, 4.66, 3.5], [1.7, 8.39, 3.37], [9.37, 4.55, 8.7], [2.87, 9.89, 10.63], [4.53, 7.0, 3.31], [5.67, 8.97, 10.51], [8.14, 9.88, 9.26], [7.44, 3.79, 4.4], [0.63, 1.02, 7.03], [4.98, 2.07, 8.13], [6.09, 1.24, 2.9], [2.94, 6.89, 10.12], [6.74, 7.58, 2.26], [7.58, 2.91, 7.11], [9.38, 0.91, 0.55], [3.0, 3.12, 1.03], [9.91, 7.31, 1.95], [5.84, 9.85, 4.03], [0.68, 10.05, 1.91], [6.59, 3.71, 9.33], [10.37, 9.05, 5.63], [0.5, 2.87, 10.03], [0.42, 6.61, 5.7], [8.67, 9.77, 3.01], [10.12, 3.73, 6.04], [0.22, 6.02, 10.31], [5.16, 5.37, 0.82], [6.52, 0.01, 6.83], [5.39, 4.89, 6.45], [2.41, 1.42, 8.68], [3.05, 0.37, 3.97]]}}, "density": {"method": "The volume that VASP's r²SCAN+rVV10 gave after the learned potential's quench.", "known_error": "It was 4% from the measured density (root mean square) in 45 oxide glasses and dense films.", "g_per_cm3": 2.69}, "thermal_conductivity": {"method": "Calculated by the harmonic theory of Allen and Feldman, in r²SCAN+rVV10 without spin, by our plane-wave PAW DFT code. That relaxed the cell's atoms again at its volume, to 0.003 eV/Å, and found its force constants by perturbation theory, at 500 eV and Γ. They were interpolated to 4×4×4 wavevectors, with the long-ranged forces of the Born charges. A mode's diffusivity sums its couplings to the others by the heat flux, and we gave that sum's delta function a Gaussian's standard deviation of 1.6 meV, which is four spacings of the lower half of the modes. The modes have Bose–Einstein statistics, and the structure is frozen at every temperature. Anharmonicity, the long free paths of sound waves, any electrons' heat and a film's interfaces are left out.", "known_error": "It usually reads low, and it failed its check on films. For about 55 bulk oxide glasses at room temperature, it gave a median 0.8 of the measured value, and 0.65 to 1.1 for eight in ten. About a quarter of those were measured as diffusivities, which we multiplied by our own heat capacities. For 19 oxide and nitride films the median was 0.8 too, but that range was 0.5 to 1.6, and it predicted the changes between one laboratory's films no better than assuming none. In–Zn and In–Ga–Zn oxides read 0.45 to 0.75, and no oxide of Hf or Zr could be checked. Other temperatures are nearly unchecked, and the cold values can be much lower still, as Si₃N₄'s was at 100 K.", "at_300_k_w_per_m_k": 1.12, "along_x_y_and_z_at_300_k_w_per_m_k": [1.17, 1.14, 1.04], "by_temperature_w_per_m_k": {"100 K": 0.464, "150 K": 0.706, "200 K": 0.885, "250 K": 1.02, "300 K": 1.12, "400 K": 1.26, "500 K": 1.35, "600 K": 1.41}}, "dielectric_response": {"method": "Perturbation theory in r²SCAN+rVV10 by our DFT code, on a shifted 2×2×2 mesh, with the ions' part from the harmonic modes at Γ. One soft mode can dominate that part in a cell.", "known_error": "These weren't themselves checked against measurements. In 356 oxide cells both constants were a median 2% above those of a method in VASP, whose static constant erred by about 25% against measured oxides. That one was 1.6 to 1.8 times too high for five of nine films with much La or Zr, and only 0.4 to 0.6 of the four highest measured constants, those of Nb₂O₅, SrTa₂O₆, LaLuO₃ and a bismuth borate.", "electronic_dielectric_constant": 2.88, "static_dielectric_constant": 5.91, "mean_born_charges_e": {"N": -2.12, "O": -1.8, "Si": 3.26}}, "run_times": ["r²SCAN+rVV10 relaxation, perturbation theory with a field and Allen–Feldman sums in our DFT code (100 atoms): 361 s on 16 vCPUs (AMD EPYC)."]}